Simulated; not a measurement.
{"formula": "CrI2F2", "space_group": "Cmmm", "property": "orbital make-up of the electronic states", "method": {"name": "r²SCAN+U+rVV10 (U = 1 eV on Cr), with Löwdin's projections of the states", "program": "our DFT code", "known_error": "In our tests on eleven compounds of Cr to Ni, VASP's U, which acts on other orbitals than our DFT code's, gave the d states 1 to 9 points more of the valence edge, in one made the lowest empty state another band's, and moved the d states' centre up by up to 0.4 eV and the anion's p down by up to 0.6 in the five where those were compared, while another choice of orbitals often changes a share by 10 to 60% of itself."}, "notes": ["Our DFT code projects the states on free atoms' orbitals, made orthogonal by Löwdin's method, and our own script averages over energy, so counts and shares are approximate.", "A shell's centre is the mean energy of the middle 80% of its filled states, over all its element's atoms, and its marks are the means around their 10% and 90% points. Its count includes its share of the bonds, so a formally empty shell has one too.", "What a shell has below the lowest energy that is counted, as in the 2s bands of N, O and F, is left out, so its count can be short.", "Energies are from the Fermi level, and states are counted down to −12 eV. A shell may have gaps between its marks, so its centre is a mean and needn't be a level. Weight in a distant band can pull a mark far out, and the centre too.", "The U lowers the filled states of the shell that it acts on and raises the empty ones, so these figures depend on its size.", "Densities of states are of both spins, and are converged to about 5%, except beside narrow peaks and in dips. Those at the Fermi level are averaged over about 0.1 eV, so beside a steep edge they take in its tail.", "The rest of the states lies in shells that aren't named, such as most elements' outer s, or in no orbital, as between the atoms. Most metals' empty p shells aren't projected on, so their neighbours' counts and shares take in part of that weight.", "These states are calculated without spin–orbit coupling, which would split I 5p.", "The remaining notes are on the crystal's structure and ground state.", "r²SCAN+U+rVV10 can choose the wrong magnetic order, or give one to a crystal that really has none."], "caution": "The crystal's structure or ground state is in some doubt; see the notes after the results.", "structure": {"cell": {"a": 8.18, "b": 9.373, "c": 3.071}, "sites": [["Cr", "2a", 0, 0, 0], ["I", "4i", 0, 0.2944, 0], ["F", "4h", 0.1481, 0, 0.5]], "relaxed_in": "r²SCAN+U+rVV10 (U = 1 eV on Cr)", "starting_structure": "a calculated one, made by putting other elements into a structure from the Materials Project or the Crystallography Open Database and relaxing it with the learned potential PET-OMat"}, "values": {"filled_shells": {"Cr 3d": {"electrons_per_atom": 4.1, "centre_eV": -4.08, "lower_mark_eV": -7.4, "upper_mark_eV": -2.5}, "I 5p": {"electrons_per_atom": 5.0, "centre_eV": -2.85, "lower_mark_eV": -4.9, "upper_mark_eV": -1.2}, "F 2p": {"electrons_per_atom": 5.6, "centre_eV": -6.51, "lower_mark_eV": -7.7, "upper_mark_eV": -4.7}}, "states_at_the_fermi_level_per_eV_per_atom": 0.19, "mean_states_per_eV_per_atom_in_ranges_from_the_fermi_level": {"−1.5 to 0 eV": 0.21, "−0.3 to 0 eV": 0.17, "0 to 0.3 eV": 0.26, "0 to 1.5 eV": 0.31}, "shares_at_the_fermi_level_percent": {"I 5p": 52, "Cr 3d": 38, "F 2p": 4, "the rest": 6}, "states_at_the_fermi_level_per_eV_per_atom_of_its_element": {"Cr 3d": 0.37, "I 5p": 0.25, "F 2p": 0.021}}, "ground_state": {"method": "r²SCAN+U+rVV10", "program": "our DFT code", "energy_above_hull_meV_per_atom": 124, "magnetic_order": "antiferromagnetic"}, "notes_on_the_results": {"notes": ["Within 1.5 eV of the Fermi level the density of states, per eV and atom and averaged over about 0.1 eV, is highest (0.57) at +0.95 eV. It stays above half of that from +0.78 to +1.18 eV. Within 1.5 eV of the Fermi level it is lowest (0.086) at −0.40 eV.", "The remaining notes are on the crystal's structure and ground state.", "The electrons with a U may settle in several states, and this is the lowest that a search found in this cell.", "The crystal comes out as a metal with its U, which suits insulators: a U favours moments, and an order of charges or orbitals that would open a gap can be missed."]}, "run_times": {"this_property": ["Our DFT code, r²SCAN+U+rVV10 single point with density of states (10 atoms, 240 k-points, 1,176-point k-mesh for the density of states, spin-polarised): 49 s on 16 vCPUs (Intel Xeon)."]}}